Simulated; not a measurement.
{"formula": "Ti6Ir7Al16", "space_group": "Fm-3m", "property": "orbital make-up of the electronic states", "method": {"name": "r²SCAN, with Löwdin's projections of the states", "program": "our DFT code", "known_error": "In our tests on 61 crystals, our DFT code and VASP agreed within 0.05 eV on a centre and 1 point on a share nine times in ten, but another choice of orbitals often changes a share by 10 to 60% of itself, and typically moves a centre by 0.1 eV, or by 0.3 for an early metal's d and 0.7 for a metal's p."}, "notes": ["Our DFT code projects the states on free atoms' orbitals, made orthogonal by Löwdin's method, and our own script averages over energy, so counts and shares are approximate.", "A shell's centre is the mean energy of the middle 80% of its filled states, over all its element's atoms, and its marks are the means around their 10% and 90% points. Its count includes its share of the bonds, so a formally empty shell has one too.", "Energies are from the Fermi level, and states are counted down to −12 eV, or −17 for Ti 3d and Al 3p. A shell may have gaps between its marks, so its centre is a mean and needn't be a level. Weight in a distant band can pull a mark far out, and the centre too.", "Densities of states are of both spins, and are converged to about 5%, except beside narrow peaks and in dips. Those at the Fermi level are averaged over about 0.1 eV, so beside a steep edge they take in its tail.", "The rest of the states lies in shells that aren't named, such as most elements' outer s, or in no orbital, as between the atoms. Most metals' empty p shells aren't projected on, so their neighbours' counts and shares take in part of that weight.", "These states are calculated without spin–orbit coupling, which would split Ir 5d."], "values": {"filled_shells": {"Ti 3d": {"electrons_per_atom": 2.9, "centre_eV": -1.19, "lower_mark_eV": -4.2, "upper_mark_eV": -0.2}, "Ir 5d": {"electrons_per_atom": 8.2, "centre_eV": -3.33, "lower_mark_eV": -5.3, "upper_mark_eV": -1.4}, "Al 3p": {"electrons_per_atom": 2.2, "centre_eV": -3.82, "lower_mark_eV": -7.9, "upper_mark_eV": -0.6}}, "states_at_the_fermi_level_per_eV_per_atom": 0.57, "mean_states_per_eV_per_atom_in_ranges_from_the_fermi_level": {"−1.5 to 0 eV": 0.64, "−0.3 to 0 eV": 0.71, "0 to 0.3 eV": 0.31, "0 to 1.5 eV": 0.43}, "shares_at_the_fermi_level_percent": {"Ti 3d": 49, "Al 3p": 27, "Ir 5d": 16, "the rest": 8}, "states_at_the_fermi_level_per_eV_per_atom_of_its_element": {"Ti 3d": 1.35, "Ir 5d": 0.39, "Al 3p": 0.28}}, "structure": {"cell": {"a": 12.08}, "sites": [["Ti", "24e", 0.3226, 0, 0], ["Ir", "4a", 0, 0, 0], ["Ir", "24d", 0, 0.25, 0.25], ["Al", "32f", 0.1203, 0.1203, 0.1203], ["Al", "32f", 0.3417, 0.3417, 0.3417]], "relaxed_in": "r²SCAN", "starting_structure": "a calculated one from the Materials Project"}, "ground_state": {"method": "r²SCAN", "program": "our DFT code", "energy_above_hull_meV_per_atom": 33, "magnetic_order": "none"}, "notes_on_the_results": {"notes": ["Within 1.5 eV of the Fermi level the density of states, per eV and atom and averaged over about 0.1 eV, is highest (1.10) at +1.40 eV. Within 1.5 eV of the Fermi level it is lowest (0.079) at +0.30 eV."]}, "run_times": {"this_property": ["Our DFT code, r²SCAN single point with density of states (29 atoms, 5×5×5 k-mesh, 10×10×10 k-mesh for the density of states): 29 s on 16 vCPUs (AMD EPYC)."]}}